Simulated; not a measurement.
{"formula": "KCr(SO4)2", "space_group": "P-3", "property": "infrared spectrum", "method": {"name": "r²SCAN+U (U = 1 eV on Cr), from the harmonic vibrations at Γ and the Born charges, with those charges from Berry phases, and with the electronic permittivity in HSE06", "program": "dft", "known_error": "In our tests of r²SCAN on 200 measured infrared and Raman lines of 41 crystals, half of the frequencies were within 1.6% and nine in ten within 7%, soft ones worst, but no intensity was compared with a measurement; none of those tests was on a magnet."}, "notes": ["In our tests HSE06's electronic permittivity was 5% below the measured one in MnO, and 7 to 25% below PBEsol+U's in four oxides.", "By symmetry, the optical modes are 5Ag + 5Eg, seen in Raman spectra alone; and 6Au + 6Eu, seen in infrared spectra alone.", "Only a few kinds of bond are examined in naming a mode's motion, so it may also stretch others.", "The lines are at their harmonic, transverse frequencies. Stability away from Γ wasn't calculated. Intensities are areas, averaged over directions and for a mole of the formula as it's written. A relative one has the largest as 100, and is null where symmetry forbids the line. Brackets give the direction of the field that is absorbed. Only the main shares of the kinetic energy are given.", "The remaining notes are on the crystal's structure and ground state.", "In our tests on oxides, the gap in r²SCAN with a U missed measured ones by 0.5 eV on average, and was about as often too wide as too narrow.", "r²SCAN+U can choose the wrong magnetic order, or give one to a crystal that really has none."], "caution": "The crystal's structure or ground state is in some doubt; see the notes after the results.", "structure": {"cell": {"a": 4.769, "c": 8.029}, "sites": [["K", "1a", 0, 0, 0], ["Cr", "1b", 0, 0, 0.5], ["S", "2d", "1/3", "2/3", 0.2898], ["O", "2d", "1/3", "2/3", 0.1093], ["O", "6g", 0.0594, 0.3561, 0.352]], "relaxed_in": "r²SCAN+U (U = 1 eV on Cr)", "starting_structure": "a calculated one from the Open Quantum Materials Database"}, "values": {"infrared_active_lines": 12, "strongest_line_cm-1": 1028, "its_intensity_km_per_mol": 5439, "total_intensity_km_per_mol": 9320, "highest_polar_longitudinal_frequency_cm-1": 1287, "lines": [{"frequency_cm-1": 91, "symmetry": "Eu (⊥ c)", "relative_intensity": 0, "raman_active": false, "kinetic_energy": "K 69%, O 24%"}, {"frequency_cm-1": 98, "symmetry": "Au (∥ c)", "relative_intensity": 2, "raman_active": false, "kinetic_energy": "K 85%"}, {"frequency_cm-1": 116, "symmetry": "Eg", "relative_intensity": null, "raman_active": true, "kinetic_energy": "O 89%", "motion": "turns SO₄ groups"}, {"frequency_cm-1": 148, "symmetry": "Eu (⊥ c)", "relative_intensity": 0, "raman_active": false, "kinetic_energy": "O 79%, K 17%", "motion": "turns SO₄ groups"}, {"frequency_cm-1": 200, "symmetry": "Ag", "relative_intensity": null, "raman_active": true, "kinetic_energy": "O 72%, S 28%", "motion": "shifts SO₄ groups"}, {"frequency_cm-1": 211, "symmetry": "Eg", "relative_intensity": null, "raman_active": true, "kinetic_energy": "O 81%, S 19%", "motion": "shifts SO₄ groups"}, {"frequency_cm-1": 251, "symmetry": "Au (∥ c)", "relative_intensity": 0, "raman_active": false, "kinetic_energy": "O 81%, Cr 18%", "motion": "turns SO₄ groups"}, {"frequency_cm-1": 323, "symmetry": "Eu (⊥ c)", "relative_intensity": 18, "raman_active": false, "kinetic_energy": "Cr 61%, O 36%"}, {"frequency_cm-1": 334, "symmetry": "Ag", "relative_intensity": null, "raman_active": true, "kinetic_energy": "O 90%", "motion": "turns SO₄ groups"}, {"frequency_cm-1": 445, "symmetry": "Au (∥ c)", "relative_intensity": 3, "raman_active": false, "kinetic_energy": "Cr 62%, O 30%", "motion": "stretches Cr–O"}, {"frequency_cm-1": 456, "symmetry": "Eu (⊥ c)", "relative_intensity": 4, "raman_active": false, "kinetic_energy": "O 88%", "motion": "bends SO₄ groups"}, {"frequency_cm-1": 459, "symmetry": "Eg", "relative_intensity": null, "raman_active": true, "kinetic_energy": "O 98%", "motion": "bends SO₄ groups"}, {"frequency_cm-1": 566, "symmetry": "Au (∥ c)", "relative_intensity": 3, "raman_active": false, "kinetic_energy": "O 78%, S 21%", "motion": "bends SO₄ groups"}, {"frequency_cm-1": 577, "symmetry": "Ag", "relative_intensity": null, "raman_active": true, "kinetic_energy": "O 82%, S 18%", "motion": "bends SO₄ groups"}, {"frequency_cm-1": 645, "symmetry": "Eg", "relative_intensity": null, "raman_active": true, "kinetic_energy": "O 71%, S 29%", "motion": "bends SO₄ groups"}, {"frequency_cm-1": 658, "symmetry": "Eu (⊥ c)", "relative_intensity": 6, "raman_active": false, "kinetic_energy": "O 67%, S 28%", "motion": "bends SO₄ groups"}, {"frequency_cm-1": 1020, "symmetry": "Au (∥ c)", "relative_intensity": 6, "raman_active": false, "kinetic_energy": "O 97%", "motion": "stretches S–O symmetrically"}, {"frequency_cm-1": 1028, "symmetry": "Eu (⊥ c)", "relative_intensity": 100, "raman_active": false, "kinetic_energy": "O 60%, S 40%", "motion": "stretches S–O antisymmetrically"}, {"frequency_cm-1": 1035, "symmetry": "Ag", "relative_intensity": null, "raman_active": true, "kinetic_energy": "O 100%", "motion": "stretches S–O symmetrically"}, {"frequency_cm-1": 1056, "symmetry": "Eg", "relative_intensity": null, "raman_active": true, "kinetic_energy": "O 62%, S 38%", "motion": "stretches S–O antisymmetrically"}, {"frequency_cm-1": 1199, "symmetry": "Au (∥ c)", "relative_intensity": 29, "raman_active": false, "kinetic_energy": "O 58%, S 42%", "motion": "stretches S–O antisymmetrically"}, {"frequency_cm-1": 1283, "symmetry": "Ag", "relative_intensity": null, "raman_active": true, "kinetic_energy": "O 56%, S 44%", "motion": "stretches S–O antisymmetrically"}]}, "ground_state": {"method": "r²SCAN+U", "program": "dft", "energy_above_hull_meV_per_atom": 0, "magnetic_order": "ferromagnetic", "kind_of_order_is_decided_in_this_method": false}, "notes_on_the_results": {"notes": ["The Born charges, as means over directions and each element's atoms, are 1.26 for K, 3.46 for Cr, 4.12 for S and −1.62 for O. A line's dipole needn't follow from the mean Born charges, since their principal values run from −3.24 to −0.83 for O.", "The remaining notes are on the crystal's structure and ground state.", "The magnetic order is undecided, since the lowest states are too close to rank with confidence."]}, "run_times": {"this_property": ["r²SCAN+U finite-difference Γ-point phonons with their ground state (12 atoms, 75 k-points, spin-polarised): 65 s on 16 vCPUs (AMD EPYC).", "r²SCAN+U single point with Berry-phase polarisation, 13 runs (12 atoms, 75 k-points, spin-polarised): 11 to 27 s each on 4 vCPUs (AMD EPYC), summing to 5.0 min.", "HSE06 single point (12 atoms, 18 k-points, spin-polarised): 11 s on 16 vCPUs (AMD EPYC).", "HSE06 DFPT permittivity and Born charges with their ground state (12 atoms, 18 k-points, further k-points of its own for the field's response, spin-polarised): 98 s on 16 vCPUs (AMD EPYC).", "Together these used 66 vCPU-minutes."]}}